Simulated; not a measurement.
{"property": "migration barrier of a dopant or an impurity", "host": "YOF", "host_structure": "rhombohedral", "guest": "N", "defect": "interstitial N", "charge": -3, "unpaired_electrons": 0, "choice_of_charge": "A rough first look in r²SCAN tried the charges +3, +1, −1 and −3. This one was taken as the lowest of those over part of the gap. It needn't be the stable one at a given Fermi level.", "definition": "The highest point of the lowest path that was found on which the guest can travel without end in at least one direction, counted from the defect's lowest form (a form is a relaxed local minimum), at a fixed charge and spin. As for diffusion in equilibrium, the path needn't pass through that form, though a guest that starts there has to get out of it first. The guest may take a host atom's site while that atom stays beside it (within 3.3 Å for the lowest form, unless the path has a lower one, and about 4.7 Å on the way, or 0.3 Å more in the larger cell). It leaves out the energy to form the defect, and any trapping at others.", "method": "Plane-wave PAW DFT in our DFT code, on the host's r²SCAN lattice, with the supercell fixed and all atoms free. Forms were relaxed from many starts and joined by climbing-image elastic bands, in r²SCAN at 420 eV, in 96 sites with one mean-value k-point. The search then went on from its low forms and hops in 288 sites with the Γ point. In all it took 137 relaxations and 109 bands in r²SCAN. r²SCAN's barrier is from single points on the deciding structures, at 520 eV with one mean-value k-point. HSE06's adds to each of those the change from r²SCAN to HSE06 in the 96-site cell, where both relaxed the forms and the bands. HSE06 had no search of its own. The barrier has no spin polarisation. Single points at 420 eV, with the searches' k-points, then tested the lowest form and the highest saddle against r²SCAN's triplet and, if that lay under 2.5 eV above, against a start with opposite spins. Warnings about magnetism can come from those. A charged cell has a uniform background, and no correction, which would nearly cancel in a barrier. There is no zero-point, thermal, spin–orbit or added dispersion term.", "known_errors": "Against measured barriers of interstitials, r²SCAN missed 13 in covalent semiconductors, mostly silicon, by 0.11 eV on average (at worst 0.75 too low); 5 of H, Li and He in TiO₂, SnO₂ and In₂O₃ by 0.42 eV on average (at worst 1.15 too low); and 10 loosely measured ones, most in nitrides, by 0.43 eV on average (at worst 1.15 too low). HSE06 did about as well. None was of a halogen or in HfO₂, ZrO₂ or Al₂O₃, and a measured barrier can include trapping or be along a harder direction. The search can miss a lower form or path. A second one, with other random starts and twice the effort, moved 3 of 97 barriers by over 0.1 eV. VASP, on the same structures, came within 0.02 eV of 18 r²SCAN barriers of closed-shell defects in hosts with a gap, on average, and 0.11 at worst.", "doubts": ["Some of these results are doubtful; see the notes after them."], "migration_barrier_eV": {"r2SCAN": 2.26, "HSE06": 2.34}, "r2SCAN_barrier_is_for_travel": "within the (0 0 1) plane", "directions": {"about": "These are r²SCAN's as relaxed, and those by extent count from form A. Directions and planes are in the conventional cell, and stand for their equivalents, which together may span more dimensions than one path does. All but the lowest had a lighter search, and so are upper bounds.", "r2SCAN_barriers_by_extent_of_travel_eV": {"within the (0 0 1) plane": 2.26, "in all three dimensions": 2.98}, "if_it_never_rests_on_a_host_site": {"r2SCAN_barrier_eV": 4.77, "from_a_form_whose_r2SCAN_energy_is_eV": 1.43, "which_is": "N between the sites. Nearest to the guest are 6 Y at 2.39 Å, 6 O at 2.58 to 2.59 Å and 2 F at 2.65 Å."}}, "path": {"about": "Structures and energies here are r²SCAN's as relaxed, before the final single points, and energies count from form A. A letter stands for all of a form's copies by symmetry, and a hop may be taken either way. Up to five of the lowest forms are listed, with those on the path. Other atoms than those named may lie well off their sites.", "forms": {"A": {"r2SCAN_energy_eV": 0.0, "is": "N on a site of F, with a displaced F atom 2.7 Å from it. Nearest to the guest are 4 Y at 2.16 to 2.23 Å and 1 F at 2.67 Å."}, "B": {"r2SCAN_energy_eV": 0.6, "is": "N on a site of O, with a displaced O atom 2.6 Å from it. Nearest to the guest are 4 Y at 2.12 to 2.22 Å and 1 O at 2.62 Å."}, "C": {"r2SCAN_energy_eV": 0.69, "is": "N on a site of F, with a displaced F atom 2.7 Å from it. Nearest to the guest are 4 Y at 2.17 to 2.22 Å and 1 F at 2.68 Å."}, "D": {"r2SCAN_energy_eV": 1.43, "is": "N between the sites. Nearest to the guest are 6 Y at 2.39 Å, 6 O at 2.58 to 2.59 Å and 2 F at 2.65 Å."}, "E": {"r2SCAN_energy_eV": 2.05, "is": "N on a site of O, with a displaced O atom 2.8 Å from it. Nearest to the guest are 4 Y at 2.13 to 2.19 Å."}}, "hops": [{"hop": 1, "between": ["A", "A"], "largest_moves": "F by 2.6 Å, F by 2.6 Å and N by 2.5 Å", "r2SCAN_energies_along_it_eV": [0.0, 0.32, 0.8, 1.21, 1.78, 2.26, 1.78, 1.21, 0.79, 0.32, 0.0], "is_the_highest": true}], "a_sequence_of_hops_that_repeats": [1], "at_the_highest_saddle": "Nearest to the guest are 2 Y at 2.10 Å."}, "r2SCAN_as_relaxed_by_sites_in_the_supercell_eV": {"96": 2.31, "288": 2.26, "96, for the larger cell's form and saddle": 2.31}, "structures": {"about": "The cells are the host's r²SCAN ones. The atoms are those within 4.5 Å of the guest, in Å from it, as r²SCAN relaxed them. The saddle needn't lie beside the lowest form.", "space_group": "R-3m (166)", "conventional_cell_ang": [[3.796, 0.0, 0.0], [-1.898, 3.288, 0.0], [0.0, 0.0, 18.905]], "supercell_ang": [[15.185, 0.0, 0.0], [7.593, 13.151, 0.0], [0.0, 0.0, 18.905]], "lowest_form": ["N 0.00 0.00 0.00", "Y 0.00 0.00 2.16", "Y -1.71 0.99 -1.04", "Y 0.00 -1.98 -1.04", "Y 1.71 0.99 -1.04", "F 0.00 0.00 -2.67", "F -2.04 1.18 1.40", "F 2.04 1.18 1.40", "F 0.00 -2.36 1.40", "O 0.00 2.35 -1.69", "O -2.03 -1.18 -1.69", "O 2.04 -1.18 -1.69", "O -1.92 -1.11 2.92", "O 0.00 2.21 2.92", "O 1.92 -1.11 2.92", "F 3.83 -0.03 -0.02", "F -1.89 3.33 -0.02", "F -3.83 -0.03 -0.02", "F 1.89 3.33 -0.02", "F 1.94 -3.30 -0.02", "F -1.94 -3.30 -0.02", "O -2.00 1.15 -3.44", "O 0.00 -2.31 -3.44", "O 2.00 1.16 -3.44", "Y 0.00 2.12 -3.88", "Y -1.84 -1.06 -3.88", "Y 1.84 -1.06 -3.88", "Y -3.79 0.01 2.37", "Y -1.90 3.28 2.37", "Y 1.90 3.28 2.37", "Y 3.80 0.00 2.37", "Y -1.89 -3.29 2.37", "Y 1.89 -3.29 2.37"], "highest_saddle": ["N 0.00 0.00 0.00", "Y -0.82 0.76 -1.77", "Y 1.07 -0.33 1.77", "F -2.84 -0.30 -0.68", "F 1.16 -2.61 0.68", "O -1.04 -1.53 -2.38", "O -0.81 -1.66 2.38", "Y -2.48 -0.38 1.68", "Y 0.92 -2.34 -1.68", "F 1.02 -0.30 -2.91", "F -0.77 0.73 2.91", "F 3.00 0.70 0.65", "F -0.90 2.95 -0.65", "O 1.24 1.96 2.32", "O 1.08 2.05 -2.32", "Y 2.84 0.79 -1.73", "Y -0.74 2.85 1.73", "F -2.73 -2.56 0.66", "F -0.85 -3.64 -0.66", "O -2.76 1.87 2.14", "O 3.00 -1.46 -2.14", "O -2.82 1.90 -2.33", "O 3.06 -1.49 2.33", "Y -0.79 -3.69 1.74", "Y -2.80 -2.53 -1.74", "F 2.99 2.97 -0.65", "F 1.08 4.08 0.65", "O -0.92 0.82 -4.18", "O 1.17 -0.39 4.18"]}, "notes_on_the_results": {"doubts": ["In r²SCAN a form with the displaced host atom further from the guest, or the host further rearranged, lies up to 0.5 eV below the lowest compact form. It isn't the zero here, so the barrier may be too low by that much, or the defect may break up before it travels.", "In r²SCAN the search met a form with two or more host atoms on other elements' sites, 1.3 eV under the path's top. It doesn't follow such forms, and a path through them could be lower."]}, "warnings_in_any_run_including_those_set_aside": {"cutoff_below_recommended": "The cutoff of 420 eV is below the recommended 500 eV.", "changed_orbitals": "An atom's p, d or f electrons moved to other orbitals or atoms between two SCF runs.", "neb_end_point": "The last end point is at least 4.604 eV higher than another geometry on the same side of the energy maximum, so the barrier from this end point is underestimated."}, "run_times": ["a first look at one charge, with several r²SCAN relaxations side by side, in our DFT code (97 atoms): 818 s on 16 vCPUs (AMD EPYC).", "a stretch of the search, which is many r²SCAN relaxations and elastic bands, in our DFT code, 5 runs (97 to 289 atoms): 1,413 to 6,645 s each on 16 vCPUs (AMD EPYC).", "r²SCAN single point, in our DFT code, 2 runs (97 atoms): 33 to 57 s each on 16 vCPUs (AMD EPYC).", "r²SCAN single point, at the higher cutoff and on the finer mesh, in our DFT code, 2 runs (289 atoms): 138 to 140 s each on 16 vCPUs (AMD EPYC).", "relaxations in r²SCAN and then in HSE06, in our DFT code (97 atoms): 141 s on 16 vCPUs (Intel Xeon).", "elastic bands in r²SCAN and then in HSE06, with their ends' relaxations, in our DFT code (97 atoms): 626 s on 16 vCPUs (AMD EPYC).", "HSE06 single point, in our DFT code (97 atoms): 85 s on 16 vCPUs (AMD EPYC).", "r²SCAN single points that test a closed shell against spin-polarised states, in our DFT code, 3 runs (97 to 289 atoms): 109 to 466 s each on 16 vCPUs (AMD EPYC)."]}